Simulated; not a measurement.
{"formula": "Na2CoCl4", "space_group": "Pnma", "property": "orbital make-up of the electronic states", "method": {"name": "r²SCAN+U (U = 2.3 eV on Co), with Löwdin's projections of the states", "program": "our DFT code", "known_error": "In our tests on eleven compounds of Cr to Ni, VASP's U, which acts on other orbitals than our DFT code's, gave the d states 1 to 9 points more of the valence edge, in one made the lowest empty state another band's, and moved the d states' centre up by up to 0.4 eV and the anion's p down by up to 0.6 in the five where those were compared, while another choice of orbitals often changes a share by 10 to 60% of itself."}, "notes": ["Our DFT code projects the states on free atoms' orbitals, made orthogonal by Löwdin's method, and our own script averages over energy, so counts and shares are approximate.", "A shell's centre is the mean energy of the middle 80% of its filled states, over all its element's atoms, and its marks are the means around their 10% and 90% points. Its count includes its share of the bonds, so a formally empty shell has one too.", "Energies are from the valence-band top, and states are counted down to −12 eV, or −17 for Cl 3p. A shell may have gaps between its marks, so its centre is a mean and needn't be a level. Weight in a distant band can pull a mark far out, and the centre too.", "The U lowers the filled states of the shell that it acts on and raises the empty ones, so these figures depend on its size.", "The shares of the highest filled and the lowest empty state are means over any states that are degenerate with them. Those within 0.3 eV can differ, since a flatter band nearby can outweigh that state.", "The rest of the states lies in shells that aren't named, such as most elements' outer s, or in no orbital, as between the atoms. Most metals' empty p shells aren't projected on, so their neighbours' counts and shares take in part of that weight.", "The remaining notes are on the crystal's structure and ground state.", "In our tests on five chlorides and bromides, the gap in r²SCAN with a U was up to 1.5 eV too narrow.", "r²SCAN+U can choose the wrong magnetic order, or give one to a crystal that really has none."], "caution": "The crystal's structure or ground state is in some doubt; see the notes after the results.", "structure": {"cell": {"a": 13.681, "b": 8.031, "c": 6.403}, "sites": [["Na", "4a", 0, 0, 0], ["Na", "4c", 0.2308, 0.25, 0.4912], ["Co", "4c", 0.4089, 0.25, 0.9102], ["Cl", "4c", 0.0631, 0.25, 0.7321], ["Cl", "4c", 0.4089, 0.25, 0.2646], ["Cl", "8d", 0.1658, 0.5247, 0.2598]], "relaxed_in": "r²SCAN+U (U = 2.3 eV on Co)", "starting_structure": "a calculated one from the Materials Project"}, "values": {"filled_shells": {"Co 3d": {"electrons_per_atom": 7.2, "centre_eV": -2.64, "lower_mark_eV": -4.4, "upper_mark_eV": -0.2}, "Cl 3p": {"electrons_per_atom": 5.7, "centre_eV": -1.55, "lower_mark_eV": -3.0, "upper_mark_eV": -0.5}}, "shares_within_0.3_eV_of_the_valence_band_top_percent": {"Co 3d": 52, "Cl 3p": 47, "the rest": 1}, "shares_within_0.3_eV_of_the_conduction_band_bottom_percent": {"Co 3d": 86, "Cl 3p": 9, "the rest": 5}, "shares_of_the_highest_filled_state_percent": {"Cl 3p": 52, "Co 3d": 48}, "shares_of_the_lowest_empty_state_percent": {"Co 3d": 85, "Cl 3p": 9, "the rest": 6}}, "ground_state": {"method": "r²SCAN+U", "program": "our DFT code", "energy_above_hull_meV_per_atom": 6, "magnetic_order": "antiferromagnetic", "kind_of_order_is_decided_in_this_method": false}, "notes_on_the_results": {"notes": ["The remaining notes are on the crystal's structure and ground state.", "The magnetic order is undecided, since the lowest states are too close to rank with confidence.", "The gap depends on the order: in r²SCAN+U and on the same k-points, another state, with a net moment of 3.0 μB per formula unit, has a gap that is 0.11 eV narrower.", "The electrons with a U may settle in several states, and this is the lowest that a search found in this cell."]}, "run_times": {"this_property": ["Our DFT code, r²SCAN+U single point with density of states (28 atoms, 36 k-points, 252-point k-mesh for the density of states, spin-polarised): 4.1 min on 16 vCPUs (AMD EPYC)."]}}